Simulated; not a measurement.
{"formula": "BeZnGe2As4", "space_group": "I-42m", "property": "point defect", "of": {"defect": "Zn on Be's site"}, "method": {"name": "r²SCAN supercell at one k-point, searched from several starting structures in PBEsol, corrected for its size, and set against HSE06's band edges", "program": "VASP 6.6.1, with our DFT code for the band edges and the permittivity, and pydefect 0.10.1 for the correction", "known_error": "This sort of defect wasn't checked systematically, but donors' levels deeper than 0.1 eV were 0.4 eV from measured ones on average, and anion vacancies' 0.6 eV; formation energies were 0.5 eV off for Schottky and Frenkel pairs, nearly all in halides, and a like calculation of neutral oxygen vacancies was 0.8 eV off; those tests had no host whose gap r²SCAN closes."}, "notes": ["Charges from +2 to −2 were calculated, in a supercell of 48 atoms whose images lie 10.3 Å apart. There, at one mean-value k-point, away from Γ, VASP relaxed 15 defect structures with PBEsol, and then, with r²SCAN, the best at each charge that the defect held. A relaxation stops, often at its first step in the second functional, once it is predicted to gain under 4 meV more in the first or 8 meV in the second, and that gain is counted. One that runs out of steps may have up to 50 meV left. The size correction (after Kumagai and Oba) uses a static permittivity of 12.9 to 13.2 by axis, from our DFT code's perturbation theory with r²SCAN. That functional gives this crystal a direct gap of only 0.35 eV, so the permittivity is a rough one, from a coarse k-mesh that avoids the points of high symmetry.", "An electron that might trap itself beside it wasn't sought. Only the nearest neighbours are listed, so longer bonds may be left out."], "caution": "The crystal's structure or ground state is in some doubt; see the notes after the results.", "structure": {"cell": {"a": 5.536, "c": 10.987}, "sites": [["Be", "2a", 0, 0, 0], ["Zn", "2b", 0, 0, 0.5], ["Ge", "4d", 0, 0.5, 0.25], ["As", "8i", 0.2367, 0.2367, 0.1157]], "relaxed_in": "r²SCAN", "starting_structure": "a calculated one from the Alexandria database"}, "values": {"host_band_gap_eV": 0.46, "stable_charges": [0], "transition_levels": [], "formation_energy_with_fermi_level_at_valence_band_top_eV": {"0": 0.22}, "formation_energy_with_fermi_level_in_mid_gap_eV": 0.22, "growth_for_these_energies": {"favours_the_defect": "most", "chemical_potentials_from_elements_at_0_K_eV": {"Zn": -0.09, "Be": -0.16}, "in_equilibrium_with": ["the phases into which the crystal would decompose, in its place", "solid BeGeAs₂ from the Materials Project", "solid ZnGeAs₂ from the Materials Project"]}}, "ground_state": {"method": "r²SCAN", "program": "our DFT code", "energy_above_hull_meV_per_atom": 15, "magnetic_order": "none"}, "notes_on_the_results": {"notes": ["Aligned by the mean electrostatic potential, HSE06's valence-band top lies 0.20 eV below r²SCAN's, and its conduction-band bottom 0.17 eV above r²SCAN's, whose gap is 0.09 eV with the supercell's settings. Unless it is said below, a deep level stays put while those edges move, so its depth changes by that edge's shift.", "The defect is neutral at every Fermi level, with no level in the gap.", "At a charge of 0, it has 4 As at 2.40 Å, where Be had 4 As at 2.25 Å.", "These energies put the crystal 15 meV per atom above its competing phases of other formulas, which is within the functional's error, so it is taken as level with them, which narrows the chemical potentials' range or fixes them.", "The remaining notes are on the crystal's structure and ground state.", "In r²SCAN, a gap as narrow as this crystal's is often half the real one, or less."]}, "run_times": {"this_property": ["Our DFT code, r²SCAN single point, 2 runs (8 atoms): 6 s (75 k-points) and 9 s (245 k-points) on 4 vCPUs (AMD EPYC).", "Our DFT code, r²SCAN single point with band energies, 4 runs (8 atoms, 147 k-points): from 8 s (bands at 7 k-points) to 17 s (bands at 90 k-points) on 4 vCPUs (AMD EPYC), summing to 41 s.", "Our DFT code, HSE06 single point with band energies, 2 runs (8 atoms, 5×5×5 k-mesh, bands at 3 k-points): 78 to 80 s each on 16 vCPUs (AMD EPYC).", "Our DFT code, r²SCAN DFPT permittivity and Born charges with their ground state (8 atoms, 75 k-points): 11 min on 4 vCPUs (AMD EPYC).", "Our DFT code, r²SCAN DFPT Γ-point phonons with their ground state (8 atoms, 75 k-points): 7.8 min on 16 vCPUs (AMD EPYC).", "pydefect, finite-size charge corrections, 12 runs: 2 to 5 s each on 4 vCPUs (AMD EPYC), summing to 35 s.", "Its runs, timed or not, include those on the perfect crystal, and any on an element, but not those behind its hull of competing phases."]}}